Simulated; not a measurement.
{"material": "Mo(110) on ZrC(110) (rock salt structure)", "family": "metal films on conducting carbides and nitrides", "design": {"metal": "Mo(110)", "substrate": "ZrC(110)"}, "interface": "Mo(110) on ZrC(110) (rock salt structure)", "metal_structure": "bcc", "model": "A clean film on a clean face, at 0 K. It is strained to a common cell with at least six of its atoms to a layer, and never to a smaller one or a multiple of that, even where the two lattices match, so it usually meets the face at many different sites. The work of adhesion is the work to part them, or twice the metal's surface energy if that is less. The contact angle follows from it by the Young–Dupré equation.", "method": "r²SCAN+rVV10 with PAW, in the DFT code. The learned potential PET-MAD searched for the face's reconstruction and the film's placing, and DFT relaxed the lowest that it found, with the ceramic's lower half held and the film's outer layers rigid. There is no dipole correction. The film was laid on two reconstructions. The first is from a search of the face's smallest cell, and the second is the lowest that fits this cell from further searches, of larger cells too. The work is counted from the more stable interface, which is the first, to the lower of the two bare slabs and of the two free films. The structures, the distances and the work before the sides relax are that interface's. The ceramic's surface energy is that of the lowest reconstruction that PET-MAD found in short searches of the face's smallest cell and of larger ones, by r²SCAN+rVV10, with its own PAW datasets and a smooth cutoff centred on 390 eV. It was relaxed on the slab's top, and the underside's share was taken off, so that the value is for a slab with it on both faces. A longer search might lower it. Each material's crystal, the ceramic's surface energy and the metal's were calculated once beforehand, and aren't among this design's timed runs. The crystals are from the DFT code, and a surface energy whose method isn't given above is from the DFT code.", "check_against_measurements": {"summary": "The work of adhesion was compared with published wetting, mostly read at second hand (Samsonov 1980, Xiao 1996, Nicholas 1998, Frage 2002, and others). Nearly all is of liquid drops, whose works were divided by 0.78, the median ratio of the liquids' measured tensions to the calculated surface energies. Only six pairs on these crystals were scored, too few for a verdict. Changes between Ag, Cu, Co and Ni on TiN were 0.89 J/m² off, against 1.68 for predicting none. The one change of substrate was 2.7 J/m² off, against a single doubtful angle for Co on ZrN, so the least change is supported only for a change of metal. On TiN and TiC, Ag, Cu, Co and Sn came out 0.5 to 1.2 J/m² too high. Pairs that reacted in the laboratory or were disputed were left out, though some are allowed here, such as Co on TiC. The angle was not scored, and the height is unchecked. Those six are all on the rock salt structure. Two that were found later, Cu on Mo₂C and Ag on Ti₂SnC, were missed by 0.1 and 0.2 J/m². The second was calculated to wet fully, so its value is just twice silver's surface energy. The other structures are unchecked, as are films of Sb, Bi and compounds.", "properties": {"work of adhesion": {"bar": "missed, with an error in a change of 1.30 J/m² where at most 0.45 was allowed, on 4 independent changes where 8 were needed", "least_change_taken_as_resolved": "1.5 J/m²"}}}, "caution": "Some of these results are doubtful; see the notes after them.", "work_of_adhesion_J_per_m2": 4.24, "work_to_part_J_per_m2": 4.24, "work_to_part_before_sides_relax_J_per_m2": 5.91, "work_to_part_by_PET_MAD_J_per_m2": null, "given_back_as_sides_relax_J_per_m2": null, "contact_angle_degrees": 75, "metal_surface_energy_J_per_m2": 3.37, "ceramic_surface_energy_mean_of_both_faces_J_per_m2": 3.29, "first_layer_above_highest_ceramic_atom_angstrom": 1.68, "first_layer_to_nearest_ceramic_atom": {"Mo–Zr": {"least_angstrom": 2.67, "mean_angstrom": 2.86, "film_atoms": 9, "film_atoms_near_the_least": 6, "near_means_within_angstrom": 0.35}, "Mo–C": {"least_angstrom": 2.0, "mean_angstrom": 2.44, "film_atoms": 9, "film_atoms_near_the_least": 5, "near_means_within_angstrom": 0.35}}, "in_the_top_angstrom_of_a_cell_of_the_bare_face": "1 C and 1 Zr, for the reconstruction under the film", "area_angstrom2": 62.6, "film_principal_strains": [-0.0026, -0.0026], "angle_as_laid_between_film_shortest_in_plane_bond_and_face_shortest_repeat_degrees": 35.3, "k_mesh": [3, 3, 1], "structure_relaxed_by_PET_MAD": {"cell_angstrom": [[6.651, 4.703, 0.0], [-6.651, 4.703, 0.0], [0.0, 0.0, 26.433]], "elements": ["Zr", "Zr", "Zr", "Zr", "C", "C", "C", "C", "Zr", "Zr", "Zr", "Zr", "C", "C", "C", "C", "Zr", "Zr", "Zr", "Zr", "C", "C", "C", "C", "Zr", "Zr", "Zr", "Zr", "C", "C", "C", "C", "Zr", "Zr", "Zr", "Zr", "C", "C", "C", "C", "Mo", "Mo", "Mo", "Mo", "Mo", "Mo", "Mo", "Mo", "Mo", "Mo", "Mo", "Mo", "Mo", "Mo", "Mo", "Mo", "Mo", "Mo", "Mo", "Mo", "Mo", "Mo", "Mo", "Mo", "Mo", "Mo", "Mo", "Mo", "Mo", "Mo", "Mo", "Mo", "Mo", "Mo", "Mo", "Mo"], "positions_angstrom": [[-1.66, 7.056, 5.546], [1.665, 2.353, 5.546], [1.665, 7.056, 5.546], [-1.66, 2.353, 5.546], [-1.664, 4.703, 5.5], [-4.989, 4.703, 5.5], [1.662, 4.703, 5.5], [4.987, 4.703, 5.5], [-3.324, 4.704, 7.051], [0.001, 0.001, 7.051], [0.001, 4.704, 7.051], [3.327, 4.704, 7.051], [3.327, 2.353, 7.003], [0.001, 2.353, 7.003], [0.001, 7.056, 7.003], [-3.324, 2.353, 7.003], [-1.663, 7.054, 8.739], [1.663, 2.352, 8.739], [1.663, 7.054, 8.739], [-1.663, 2.352, 8.739], [-1.663, 4.703, 8.739], [-4.988, 4.703, 8.739], [1.663, 4.703, 8.739], [4.988, 4.703, 8.739], [-3.328, 4.711, 10.357], [-0.004, -0.011, 10.352], [0.032, 4.701, 10.415], [3.284, 4.71, 10.433], [3.337, 2.353, 10.421], [0.004, 2.346, 10.362], [-0.002, 7.05, 10.431], [-3.35, 2.359, 10.378], [-1.656, 7.068, 11.927], [1.621, 2.272, 11.882], [1.69, 7.101, 11.93], [-1.671, 2.382, 11.844], [-1.645, 4.668, 12.519], [-4.971, 4.692, 12.062], [1.706, 4.614, 12.357], [4.968, 4.86, 12.529], [-3.445, 10.001, 13.869], [-2.784, 12.704, 14.224], [-1.273, 8.473, 14.364], [-0.553, 11.018, 14.251], [0.126, 13.78, 13.785], [-5.855, 11.603, 14.474], [1.626, 9.479, 14.024], [2.431, 12.174, 14.386], [4.491, 10.564, 14.36], [-5.022, 9.516, 16.451], [-4.273, 12.125, 16.45], [-2.843, 7.988, 16.488], [-2.074, 10.583, 16.437], [-1.314, 13.155, 16.424], [-0.578, 6.343, 16.504], [0.146, 9.022, 16.523], [0.888, 11.614, 16.43], [3.106, 10.017, 16.487], [-3.55, 10.04, 18.71], [-2.81, 12.653, 18.71], [-1.332, 8.473, 18.71], [-0.594, 11.086, 18.71], [0.146, 13.698, 18.71], [-5.766, 11.608, 18.71], [1.624, 9.518, 18.71], [2.362, 12.131, 18.71], [4.58, 10.563, 18.71], [-5.028, 9.518, 20.933], [-4.289, 12.131, 20.933], [-2.81, 7.95, 20.933], [-2.072, 10.563, 20.933], [-1.332, 13.176, 20.933], [-0.594, 6.383, 20.933], [0.146, 8.995, 20.933], [0.884, 11.608, 20.933], [3.102, 10.04, 20.933]]}, "structure_relaxed_by_DFT": {"cell_angstrom": [[6.651, 4.703, 0.0], [-6.651, 4.703, 0.0], [0.0, 0.0, 26.433]], "elements": ["Zr", "Zr", "Zr", "Zr", "C", "C", "C", "C", "Zr", "Zr", "Zr", "Zr", "C", "C", "C", "C", "Zr", "Zr", "Zr", "Zr", "C", "C", "C", "C", "Zr", "Zr", "Zr", "Zr", "C", "C", "C", "C", "Zr", "Zr", "Zr", "Zr", "C", "C", "C", "C", "Mo", "Mo", "Mo", "Mo", "Mo", "Mo", "Mo", "Mo", "Mo", "Mo", "Mo", "Mo", "Mo", "Mo", "Mo", "Mo", "Mo", "Mo", "Mo", "Mo", "Mo", "Mo", "Mo", "Mo", "Mo", "Mo", "Mo", "Mo", "Mo", "Mo", "Mo", "Mo", "Mo", "Mo", "Mo", "Mo"], "positions_angstrom": [[-1.66, 7.056, 5.546], [1.665, 2.353, 5.546], [1.665, 7.056, 5.546], [-1.66, 2.353, 5.546], [-1.664, 4.703, 5.5], [-4.989, 4.703, 5.5], [1.662, 4.703, 5.5], [4.987, 4.703, 5.5], [-3.324, 4.704, 7.051], [0.001, 0.001, 7.051], [0.001, 4.704, 7.051], [3.327, 4.704, 7.051], [3.327, 2.353, 7.003], [0.001, 2.353, 7.003], [0.001, 7.056, 7.003], [-3.324, 2.353, 7.003], [-1.663, 7.054, 8.739], [1.663, 2.352, 8.739], [1.663, 7.054, 8.739], [-1.663, 2.352, 8.739], [-1.663, 4.703, 8.739], [-4.988, 4.703, 8.739], [1.663, 4.703, 8.739], [4.988, 4.703, 8.739], [-3.334, 4.712, 10.351], [0.006, -0.012, 10.345], [0.022, 4.707, 10.371], [3.295, 4.703, 10.418], [3.334, 2.347, 10.403], [-0.002, 2.341, 10.356], [0.001, 7.053, 10.403], [-3.337, 2.365, 10.372], [-1.644, 7.062, 11.912], [1.623, 2.259, 11.867], [1.685, 7.115, 11.922], [-1.667, 2.382, 11.84], [-1.618, 4.687, 12.456], [-4.987, 4.696, 12.011], [1.713, 4.587, 12.32], [4.943, 4.844, 12.467], [-3.445, 10.004, 13.814], [-2.834, 12.71, 14.188], [-1.276, 8.48, 14.328], [-0.528, 11.022, 14.211], [0.129, 13.804, 13.707], [-5.883, 11.601, 14.431], [1.621, 9.479, 14.008], [2.447, 12.2, 14.345], [4.489, 10.564, 14.327], [-5.03, 9.536, 16.418], [-4.281, 12.12, 16.416], [-2.829, 8.001, 16.432], [-2.07, 10.594, 16.399], [-1.327, 13.165, 16.396], [-0.598, 6.354, 16.459], [0.148, 9.018, 16.471], [0.891, 11.643, 16.385], [3.094, 10.046, 16.451], [-3.548, 10.05, 18.647], [-2.809, 12.663, 18.647], [-1.331, 8.483, 18.647], [-0.592, 11.096, 18.647], [0.147, 13.708, 18.647], [-5.765, 11.618, 18.647], [1.625, 9.528, 18.647], [2.364, 12.141, 18.647], [4.581, 10.573, 18.647], [-5.026, 9.528, 20.87], [-4.287, 12.141, 20.87], [-2.809, 7.96, 20.87], [-2.07, 10.573, 20.87], [-1.331, 13.186, 20.87], [-0.592, 6.393, 20.87], [0.147, 9.005, 20.87], [0.886, 11.618, 20.87], [3.103, 10.05, 20.87]]}, "notes_on_the_results": {"warnings": ["The ceramic's top, from which the height is taken, is at its highest C, and 0.49 Å above the bare face's. Of the atoms in its outer 1 Å, 3 of 4 C have risen by 0.35 to 0.49 Å. The rest have kept their heights within 0.1 Å.", "The film lies on a reconstruction that, when bare, is 0.43 J/m² above the other. The work to part assumes that the face has time to rebuild as it's bared, and would be 4.66 J/m² if it hadn't. A film that is laid cold may stay on the lower reconstruction, where it takes 3.81 J/m² to part.", "The face's reconstructions come from short searches, so the film or the bare face may prefer yet another."], "why_null": "work_to_part_by_PET_MAD_J_per_m2 and given_back_as_sides_relax_J_per_m2 weren't calculated for the slabs that give the work to part."}, "run_times": ["search of a film's placings with PET-MAD (76 atoms): 42 s on 16 vCPUs (Intel Xeon).", "r²SCAN+rVV10 relaxation of a slab, 5 runs (36 to 76 atoms): 17 to 173 s each on 16 vCPUs (AMD EPYC).", "r²SCAN+rVV10 single point of a bare slab, 2 runs (40 atoms): 11 to 17 s each on 16 vCPUs (Intel Xeon).", "r²SCAN+rVV10 single point of a bare film in the DFT code, 2 runs (36 atoms): 18 to 21 s each on 16 vCPUs (Intel Xeon).", "r²SCAN+rVV10 single point of a joined cell, 2 runs (76 atoms): 31 to 33 s each on 16 vCPUs (Intel Xeon).", "search of a film's placings with PET-MAD (76 atoms): 87 s on 16 vCPUs (AMD EPYC).", "r²SCAN+rVV10 relaxation of a joined cell (76 atoms): 170 s on 16 vCPUs (Intel Xeon).", "r²SCAN+rVV10 relaxation of a bare slab, 2 runs (40 atoms): 57 to 205 s each on 16 vCPUs (Intel Xeon).", "r²SCAN+rVV10 relaxation of a bare film in the DFT code, 2 runs (36 atoms): 61 to 155 s each on 16 vCPUs (Intel Xeon)."]}